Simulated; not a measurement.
{"step": "Rh(C2H4)(acac)* → Rh(C2H4)* + acac*", "abbreviations": {"acac": "acetylacetonate, C5H7O2"}, "face": "Rh(211)", "about": "Part of a network of reactions for the thermal atomic layer deposition of Rh on itself. The slab was cut from the crystal at rev-vdW-DF2's lattice (a = 3.811 Å), and is 8.4 Å thick, with its lowest 50% of atoms held. It has (111) terraces three atoms wide, between (100) steps. In rev-vdW-DF2's tests of this slab with Cl, CO and an adatom, a finer k-mesh than the energies' moved an energy of adsorption by up to 0.02 eV (1.3%), a wider cell (where the site was the same) by 0.006 eV (0.4%), and more held layers by 0.03 eV (1.7%), where the percentages are of those energies' mean size. The clean slab has no moment in rev-vdW-DF2, but r²SCAN+rVV10 has a magnetic state that is 2 meV an atom lower, which isn't used.", "method": "Plane-wave PAW DFT in our DFT code. rev-vdW-DF2 made the structures and vibrations, from starts that learned potentials proposed, and r²SCAN+rVV10, optB88-vdW and RPBE are single points on those structures. optB88-vdW is close kin to rev-vdW-DF2, so their agreement shows little, and RPBE has no dispersion, so it binds large fragments too weakly. A star marks what is adsorbed. Each fragment is alone in its cell on a clean face, where a film that grows is crowded and rough. Energies are electronic, with no zero-point energy unless they say so. The slab is Rh120, with its lowest 60 atoms held, in a cell of 1.78 nm² by 25 Å, with a dipole correction. Its k-mesh is 2×2 shifted for structures and 2×2 shifted for energies, which are extrapolated from a Gaussian smearing of 0.2 eV. Each energy had a search for lower electronic states. rev-vdW-DF2's also tested for a magnet, and the other methods have spin only where it found one. Wavenumbers are with the slab held still, so by the reduced mass the stretch of a bond to one of its atoms is too low, by up to about half where that atom is much the lighter. Reactants and products are each at their lowest found, and apart, from runs that aren't among those timed here. Atoms count as bonded within 1.22 times the sum of their covalent radii plus 0.1 Å, and hollows of different stacking aren't told apart.", "search": "The learned potential PET-MAD began 32 scans, and refined the lowest, which it also tried at 24 other places. Another learned potential climbed from 32 copies of the lowest tops. DFT tried 3 of the lowest paths, and a lower one may exist. Moves between sites and conformers are taken to be faster than the step. One calculator jumped between all these structures, which is the likely cause of any warning on its trajectory's energy.", "known_errors": ["Against 15 barriers of small molecules on Ru, Rh, Ir and NiAl, derived from measurements (three are those of functionals that match molecular beams, one of them RPBE), the mean absolute error was 0.41 eV (46% of the mean size) in rev-vdW-DF2, 0.50 (55%) in r²SCAN+rVV10, 0.35 (39%) in optB88-vdW and 0.16 (18%) in RPBE. On average rev-vdW-DF2 put the 7 from the gas 0.56 eV (77%) too low, the 5 splittings on the surface 0.29 eV (31%) too low and the 3 recombinations 0.28 eV (22%) too high. In rev-vdW-DF2, 29 differences between them of over 0.2 eV (0.87 on average) were 58% off, and 86% had the right sign. So rev-vdW-DF2 missed our pass mark (0.2 eV and 25%, with differences under 50% off and 85% right in sign). RPBE met it. Trends between faces are barely tested. No measured case had a halogen, a precursor or a large ligand, or was on Mo or a silicide.", "In all 26 whole reactions that were checked against tabulated enthalpies (of metal halides, carbonyls and RuO₄), all four methods put the way from the gaseous precursor to the film too far uphill, by a mean 1.6 to 1.9 eV a molecule (47% to 57% of the mean size). Their spread doesn't show this error, and how it's shared among the steps is unknown.", "A random 162 steps were searched again on PET-MAD alone, about three times as hard and from another seed. In rev-vdW-DF2 its top was over 0.1 eV lower (about 14% of a typical barrier) in 24, and that much higher in 11. Only 10 of the lower ones were converged saddles that lead to the products, and those were at most 0.5 eV lower.", "As a test of the program alone, VASP made r²SCAN+rVV10 single points on the same structures for 1099 steps of smaller fragments without spin. Its barriers differed from our DFT code's by a mean 0.004 eV (0.6% of their mean size), and by at most 0.03."], "outcome": "The top is a saddle that was converged on DFT's forces, with a negative curvature along its mode. DFT relaxations from its two sides gave the structures before and after it. Those could stop at 0.05 eV/Å, so either may be a shelf and no true minimum.", "top_above_the_reactants_eV": {"rev-vdW-DF2": 0.31, "r²SCAN+rVV10": 0.33, "optB88-vdW": 0.32, "RPBE": 0.16, "range": "0.17 eV, 61% of their mean size (0.02 eV without RPBE)"}, "reaction_energy_eV": {"rev-vdW-DF2": -0.33, "r²SCAN+rVV10": -0.29, "optB88-vdW": -0.34, "RPBE": -0.77, "range": "0.48 eV, 111% of their mean size (0.05 eV without RPBE)", "signs": "agree"}, "rates": {"about": "By transition-state theory, at kT/h over the highest in free energy of the top and the two sides, with no tunnelling, diffusion or count of equivalent paths. Where two fragments meet, a constant is per site, and is to be multiplied by both coverages. The adsorbate's atoms vibrate harmonically on a rigid slab, with imaginary modes and those under 50 cm⁻¹ raised to that, which understates the entropy of what is loosely bound.", "°C": [200, 300, 400], "forward": {"rev-vdW-DF2_zero_point_change_to_the_top_eV": -0.02, "rev-vdW-DF2_prefactor_over_the_top_at_300_°C_per_s": "1.3e+13", "log10_rate_constant_per_s": {"rev-vdW-DF2": [9.9, 10.5, 10.9], "r²SCAN+rVV10": [9.8, 10.4, 10.8], "optB88-vdW": [9.9, 10.5, 10.9], "RPBE": [11.5, 11.8, 12.1], "range": [1.7, 1.4, 1.3], "range_without_RPBE": [0.1, 0.1, 0.1]}}, "backward": {"rev-vdW-DF2_zero_point_change_to_the_top_eV": -0.03, "rev-vdW-DF2_prefactor_over_the_top_at_300_°C_per_s": "1.4e+12", "log10_rate_constant_per_s": {"rev-vdW-DF2": [5.5, 6.7, 7.5], "r²SCAN+rVV10": [5.8, 6.9, 7.7], "optB88-vdW": [5.5, 6.7, 7.5], "RPBE": [2.5, 4.2, 5.4], "range": [3.3, 2.7, 2.3], "range_without_RPBE": [0.3, 0.2, 0.2]}}}, "in_rev-vdW-DF2": {"apart": {"Rh(C2H4)(acac)*": "Rh to 5 Rh; C to 1 Rh (×2); O to 2 Rh", "Rh(C2H4)*": "Rh to 5 Rh", "acac*": "O to 1 Rh (×2); C to 1 Rh (×2)"}, "along_the_path": {"before": {"eV_against_the_top_on_the_structures_mesh": -0.28, "parting_Rh1–O21_Å": 2.18, "bonded": "Rh to 5 Rh; C to 1 Rh (×3); O to 1 Rh (×2)"}, "top": {"eV_against_the_top_on_the_structures_mesh": 0.0, "parting_Rh1–O21_Å": 2.97, "bonded": "Rh to 5 Rh; O to 1 Rh (×2); C to 1 Rh (×2)"}, "after": {"eV_against_the_top_on_the_structures_mesh": -0.1, "parting_Rh1–O21_Å": 3.77, "bonded": "Rh to 5 Rh; O to 1 Rh (×2); C to 1 Rh (×2)"}}, "at_the_top": {"bonds_to_the_slab_Å": {"Rh1–Rh(s)": [2.56, 2.57, 2.62, 2.62, 2.79], "O13–Rh(s)": [2.06], "C14–Rh(s)": [2.2], "C16–Rh(s)": [2.19], "O21–Rh(s)": [2.17]}, "own_bonds_Å": {"Rh1–C2": 2.21, "Rh1–C5": 2.1, "C2–C5": 1.41, "C8–C12": 1.5, "C12–O13": 1.28, "C12–C14": 1.43, "C14–C16": 1.45, "C16–C17": 1.51, "C16–O21": 1.34}, "bader_charge_e": -0.54, "bader_charges_e": {"Rh1": 0.16, "C2": -0.14, "C5": -0.09, "C8": 0.0, "C12": 0.78, "O13": -1.07, "C14": -0.11, "C16": 0.57, "C17": 0.02, "O21": -1.0}, "work_function_eV": {"clean": 5.14, "with_it": 4.54}, "d_band_centre_of_the_bonded_atoms_when_clean_eV": -1.72, "largest_move_of_a_slab_atom_Å": 0.13, "wavenumbers_cm-1": "51i 43 64 68 84 89 103 114 119 140 152 163 199 240 261 268 328 337 364 379 425 488 497 575 595 619 786 815 839 846 888 895 925 970 979 986 996 1128 1170 1181 1196 1250 1325 1338 1369 1381 1400 1403 1412 1426 1435 1448 2839 2875 2896 2948 2986 3012 3013 3047 3069 3073 3098", "structure_Å": "Rh1 0.00 0.00 0.82; C2 -1.02 -1.09 2.45; H3 -1.84 -0.49 2.85; H4 -1.27 -2.15 2.25; C5 0.32 -0.76 2.75; H6 1.12 -1.50 2.68; H7 0.53 0.09 3.42; C8 7.07 1.75 2.64; H9 6.99 2.76 3.07; H10 7.73 1.80 1.75; H11 7.54 1.06 3.34; C12 5.74 1.20 2.20; O13 5.72 -0.03 1.86; C14 4.58 2.05 2.21; H15 4.71 3.02 2.71; C16 3.22 1.69 1.89; C17 2.11 2.54 2.47; H18 1.21 2.50 1.83; H19 1.84 2.14 3.46; H20 2.42 3.59 2.59; O21 2.86 0.45 1.52; Rh(s) -0.06 1.46 -1.35; Rh(s) 0.48 -1.24 -1.39; Rh(s) 2.35 0.54 -0.59; Rh(s) -2.28 1.01 0.02; Rh(s) -1.74 -1.70 0.03; Rh(s) 4.78 -0.35 0.06; Rh(s) 4.22 2.39 0.07"}}, "notes": ["Whatever has over nine atoms other than H is in a wider cell than the rest. Each energy is taken against its own cell's clean slab."], "run_times": ["a search for a fragment's poses with the learned potential PET-MAD (141 atoms): 1,843 s on 16 vCPUs (Intel Xeon).", "a search for a step's saddles with the learned potential PET-MAD (141 atoms): 4,469 s on 16 vCPUs (Intel Xeon).", "rev-vdW-DF2 search for a saddle and its ends in our DFT code, with the learned potential PET-MAD choosing the steps, 2 runs (141 atoms): 2,084 to 3,865 s each on 16 vCPUs (AMD EPYC, Intel Xeon).", "rev-vdW-DF2 relaxation of a slab in our DFT code (120 atoms): 124 s on 16 vCPUs (AMD EPYC).", "rev-vdW-DF2 single point on a slab in our DFT code, with a search for lower electronic states, 3 runs (120 to 141 atoms): 351 to 678 s each on 16 vCPUs (Intel Xeon).", "r²SCAN+rVV10 single point on a slab in our DFT code, with a search for lower electronic states, 2 runs (120 to 141 atoms): 295 to 303 s each on 16 vCPUs (AMD EPYC).", "optB88-vdW single point on a slab in our DFT code, with a search for lower electronic states, 2 runs (120 to 141 atoms): 85 to 107 s each on 16 vCPUs (AMD EPYC).", "RPBE single point on a slab in our DFT code, with a search for lower electronic states, 2 runs (120 to 141 atoms): 82 to 174 s each on 16 vCPUs (AMD EPYC, Intel Xeon).", "searches for saddles and their ends with a learned potential, and not DFT (141 atoms): 62 s on one shared H100.", "rev-vdW-DF2 force constants of an adsorbate by finite differences in our DFT code, 4 runs (141 atoms): 1,473 to 2,460 s each on 16 vCPUs (AMD EPYC, Intel Xeon)."]}